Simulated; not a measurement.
{"formula": "BaCu2F8", "space_group": "C2", "property": "lattice thermal conductivity", "of": {"temperature_K": 600}, "method": {"name": "the phonons' Boltzmann equation with three-phonon, four-phonon and isotope scattering, and wave-like tunnelling between branches, on forces from r²SCAN", "program": "The DFT code, phono3py 4.13 and FourPhonon 1.3, with our own scripts for the force constants", "known_error": "In our tests near 300 K, some in PBEsol, crystals that were too anharmonic for this method or had imaginary modes came out at 0.3 to 4 times the measured value."}, "notes": ["The crystal is taken as perfectly ordered, and any mixing of its elements on one kind of site, as in a solid solution, would usually lower the conductivity, and greatly if their masses differ widely.", "An element's sites are numbered in the order in which the structure lists them.", "Wavevectors q are in the reciprocal axes of the conventional cell.", "The remaining notes are on the crystal's structure and ground state.", "In our tests on oxides and fluorides of Cu or Ag that is beyond divalent, the gap in r²SCAN was typically 45 to 65% narrower than HSE06's, which may itself be too wide."], "caution": "Some of these results are doubtful; see the notes after them.", "values": {"conductivity_W_per_m_K": null}, "structure": {"cell": {"a": 12.422, "b": 5.166, "c": 5.544, "beta": 112.14}, "sites": [["Ba", "2a", 0, 0, 0], ["Cu", "4c", 0.2479, 0.0694, 0.7447], ["F", "4c", 0.1072, 0.1801, 0.6924], ["F", "4c", 0.1096, 0.4564, 0.1944], ["F", "4c", 0.1922, 0.9054, 0.4419], ["F", "4c", 0.1947, 0.7482, 0.9613]], "relaxed_in": "r²SCAN", "starting_structure": "a calculated one from the Alexandria database"}, "ground_state": {"method": "r²SCAN", "program": "dft", "energy_above_hull_meV_per_atom": 64, "magnetic_order": "none"}, "notes_on_the_results": {"notes": ["The conductivity isn't settled, since at 600 K the calculated widths of its phonons are on average 18.7% of their frequencies, counting none as over 100%, and we trust this perturbation theory only up to 8%. Without four-phonon scattering, whose calculated rates are unsure once they are so high, the mean width would be 8.7%. The fitted force constants give no imaginary phonon.", "The solution itself came to 0.59 W/(m K), as a mean over directions. That and the figures below may be far off, and count as no values. In our tests, crystals that were too anharmonic mostly came out at 0.4 to 0.9 times their measured conductivities, but CuI at 4 times. The force constants were fitted to the forces in 142 randomly displaced supercells, with Born charges found by perturbation theory with r²SCAN.", "By direction, the solution came to 0.65 W/(m K) along a, 0.48 along b and 0.60 along c, and its principal values are 0.48, 0.59 and 0.69. The lowest lies along b.", "The heat capacity is 2.63 MJ/(m³ K). In displacements as large as classical thermal motion's, the cubic forces are 26% of the harmonic ones. The strongest bonds set that figure, which says little of a loosely held atom. Over all the modes, most of which carry little heat, the phonons' widths are on average 18.7% of their frequencies, and would be 8.7% without four-phonon scattering. Four-phonon collisions make 39% of the scattering of those that carry the heat.", "Half of the heat is carried by phonons below 34 cm⁻¹, and nine tenths below 131, in a spectrum that reaches 691 and whose widest gap runs from 323 to 476. Half is carried by free paths of over 2.7 nm, in modes that hold 0.52% of the heat capacity. Half is carried by phonons that are faster than 1.9 km/s, and half by those that live longer than 1.3 ps. These medians follow whichever modes still carry the heat, so more scattering can raise them.", "By frequency, in steps of 50 cm⁻¹ from zero, the shares of the heat are 70, 16, 7, 2, 1 and 2%, with 3% above 300. By branch, counted from the lowest at each wavevector, the first 6 carry 23, 31, 21, 4, 3 and 2%, and the other 27 together 16%.", "These are the 8 modes with the largest shares of the heat on this mesh of 810 wavevectors, each with its number of equivalent wavevectors, its frequency, speed and lifetime, and their joint share: branch 3 at q = (1/5, 0, 0), ×2, 26 cm⁻¹, 4.4 km/s, 3.9 ps, 3.5%; branch 2 at q = (1/5, 0, 0), ×2, 12 cm⁻¹, 2.3 km/s, 11 ps, 2.7%; branch 3 at q = (1/5, 0, −1/9), ×2, 25 cm⁻¹, 3.3 km/s, 4.0 ps, 2.6%; branch 2 at q = (1/5, 1/9, 0), ×4, 20 cm⁻¹, 2.4 km/s, 4.0 ps, 2.3%; branch 3 at q = (0, 0, 1/9), ×2, 25 cm⁻¹, 3.7 km/s, 2.8 ps, 2.3%; branch 1 at q = (0, 0, 1/9), ×2, 16 cm⁻¹, 2.4 km/s, 6.7 ps, 2.2%; branch 2 at q = (0, 1/9, 0), ×2, 17 cm⁻¹, 2.2 km/s, 6.0 ps, 2.0%; branch 3 at q = (0, 1/9, 0), ×2, 23 cm⁻¹, 3.1 km/s, 3.1 ps, 2.0%. The modes nearest Γ also stand for the longer waves that the mesh misses, so their shares, and those of the lowest frequencies, depend on the mesh. The four-phonon rates are sampled at random, so the lifetime and share of a mode that is scattered mostly that way can be far off.", "It would be 34% higher without four-phonon scattering, the same with one isotope of each element, and the same by relaxation times. Tunnelling between modes gives 67% of it, or 0.39 W/(m K), which is left out of the shares of the heat above. Our own correction for the longest sound waves, which phono3py's mesh samples poorly, gives 5% of the conductivity. In grains of 100 nm, whose walls scatter every phonon, it is 0.58 W/(m K), or 98% as much. That includes 0.39 W/(m K) of tunnelling, which was calculated again with the walls' scattering added to the modes' widths. Of the heat in those grains, tunnelling aside, half is carried below 35 cm⁻¹ and nine tenths below 135, and the lowest three branches carry 73%. With tunnelling, the conductivity within such a grain is 0.64 W/(m K) along a, 0.47 along b and 0.58 along c. Tunnelling isn't calculated again for the mean values without four-phonon scattering and with one isotope of each element, but is held at 0.39 W/(m K).", "By the fitted force constants, the lowest optical mode at Γ is 66 cm⁻¹, with 95% of its kinetic energy on F (52% on F3 and 21% on F4); and the lowest mode of the waves that double the cell, at q = (1, 0, 1/2), is 19 cm⁻¹, with 46% of its kinetic energy on Ba, 42% on F (17% on F3 and 13% on F2) and 12% on Cu. Under 40 cm⁻¹ the fit can be off by tens of cm⁻¹, and can hide a weak instability. A mode can be low because its atoms are heavy, so these shares needn't show which atom is held most loosely.", "At 600 K its phonons are strongly damped. Heat then also shifts their frequencies, which is left out, and can change the value by a third or more.", "In its harmonic spectrum, by frozen waves, a mode at Γ or on the zone's boundary is too soft, beside the calculation's noise, to be sure of its frequency or that it's real."]}, "run_times": {"this_property": ["Drawing of randomly displaced supercells: 3 s on 4 vCPUs (AMD EPYC).", "r²SCAN single point, 134 runs: from 6 s (33 atoms, 18 k-points) to 29 s (55 atoms, 24 k-points) on 16 vCPUs, summing to 29 min.", "r²SCAN single point, 12 runs (33 atoms): from 17 s (12 k-points) to 24 s (16 k-points) on 4 vCPUs (AMD EPYC), summing to 4.0 min.", "r²SCAN DFPT permittivity and Born charges with their ground state (11 atoms, 128 k-points, further k-points of its own for the field's response): 32 s on 16 vCPUs (AMD EPYC).", "phono3py and FourPhonon, phonon Boltzmann transport with three-phonon scattering and randomly sampled four-phonon processes, after a fit of force constants to given forces (11 atoms, 810 three-phonon q-points): 6.8 min on 16 vCPUs (AMD EPYC).", "Together these used 9.9 vCPU-hours."]}}